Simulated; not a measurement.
{"formula": "Nd5Ru19P12", "space_group": "P-62m", "property": "relaxed structure and formation energy", "method": {"name": "r²SCAN", "program": "our DFT code", "known_error": "On compounds of trivalent lanthanides with 4f in the core in our tests, it missed measured volumes by 1.5% and five formation enthalpies by 0.1 eV per atom on average. Its competing phases and elements may have used any of our builds. Put on one zero, their energies agreed within 0.13 meV per atom in nine of ten, but about one magnetic run in fifty ended in another state."}, "notes": ["A learned potential took the relaxation's first steps, and DFT finished it. No distortion of lower symmetry was looked for, except any that an order of spins or orbitals brings, so the crystal may be unstable against one.", "The hull is built from a list of measured and predicted phases of these elements, in the same method. Most of those were relaxed by a learned potential and then loosely by DFT, which in a few left the potential's cell as it was.", "The states at the Fermi level are averaged over about 0.1 eV.", "A label such as Nd1 counts that element's sites, in the structure's order.", "The formation energy is relative to double hcp Nd, hcp Ru and black P (measured enthalpies usually start from red P or else from white P, which lies higher).", "Our list of phases has no other structure of this formula, so none was compared.", "Nd is calculated as trivalent, with its 4f electrons held in the core, so their moment and levels are left out. Its PAW file is pslibrary's, regenerated with an added f projector that was set by agreement with VASP.", "Holding 4f in the core leaves false steps in formation energy from one lanthanide to the next. The energy above the hull mostly cancels these steps. A frozen 4f shell overstates the lanthanides' contraction."], "values": {"formation_energy_eV_per_atom": -0.904, "energy_above_hull_meV_per_atom": 0, "band_gap_eV": 0.0, "states_at_fermi_level_per_eV_per_atom": 0.45, "unenhanced_sommerfeld_coefficient_mJ_per_K2_per_mol_of_atoms": 1.05, "density_g_per_cm3": 9.16, "volume_Å3_per_atom": 15.17, "magnetic_order_without_4f_moments": "none", "dimensions_of_bonding": 3, "is_polar": false, "nearest_neighbours_Å": {"Ru–P": 2.25, "Nd–P": 3.0, "Nd–Ru": 3.06}, "neighbours": {"Nd1": "6 P at 3.00 Å and 9 Ru (3 at 3.13 and 6 at 3.16 Å) [NdP₆ trigonal prism; 3 more P at 3.95 Å]", "Nd2": "10 Ru at 3.06 to 3.36 Å and 6 P (4 at 3.08 and 2 at 3.13 Å) [NdP₆ trigonal prism; 2 more P at 3.74 Å]", "Ru1": "3 P at 2.36 Å and 6 Nd at 3.06 Å [RuP₃ trigonal plane]", "Ru2": "5 P (1 at 2.25 and 4 at 2.82 Å) and 8 Ru (4 at 2.83 and 4 at 2.88 Å) [1 more P at 3.23 Å]", "Ru3": "4 P (2 at 2.28 and 2 at 2.34 Å), 6 Ru at 2.83 Å and 2 Nd at 3.14 Å [RuP₄ tetrahedron, angles 107 to 117°]", "Ru4": "4 P (1 at 2.36, 2 at 2.39 and 1 at 2.41 Å), 5 Ru at 2.83 Å and 3 Nd (1 at 3.13 and 2 at 3.15 Å) [RuP₄ tetrahedron, angles 103 to 118°]", "Ru5": "4 P (1 at 2.32, 1 at 2.37 and 2 at 2.51 Å), 5 Ru (1 at 2.70, 2 at 2.83 and 2 at 2.88 Å) and 3 Nd (2 at 3.16 and 1 at 3.36 Å) [RuP₄ tetrahedron, angles 106 to 113°]", "P1": "7 Ru (1 at 2.25, 2 at 2.41 and 4 at 2.51 Å) and 2 Nd at 3.13 Å", "P2": "5 Ru (2 at 2.34 and 3 at 2.36 Å) and 4 Nd at 3.08 Å", "P3": "7 Ru (5 at 2.28 to 2.39 and 2 at 2.82 Å) and 2 Nd at 3.00 Å"}, "lowest_mixture_of_other_formulas": [{"formula": "NdRu2P2", "space_group": "I4/mmm", "share_of_atoms": 0.509, "formation_energy_eV_per_atom": -1.117, "structure_is_from": "the Materials Project"}, {"formula": "Nd2Ru12P7", "space_group": "P-6", "share_of_atoms": 0.389, "formation_energy_eV_per_atom": -0.803, "structure_is_by_analogy": true}, {"formula": "Ru", "share_of_atoms": 0.102}], "energy_above_that_mixture_meV_per_atom": -22}, "structure": {"cell": {"a": 12.551, "c": 4.002}, "sites": [["Nd", "2c", "1/3", "2/3", 0], ["Nd", "3g", 0.1842, 0, 0.5], ["Ru", "1a", 0, 0, 0], ["Ru", "3f", 0.5551, 0, 0], ["Ru", "3g", 0.7151, 0, 0.5], ["Ru", "6j", 0.1847, 0.8062, 0], ["Ru", "6k", 0.1241, 0.4918, 0.5], ["P", "3f", 0.3756, 0, 0], ["P", "3f", 0.8122, 0, 0], ["P", "6k", 0.1713, 0.6957, 0.5]], "relaxed_in": "r²SCAN", "before_relaxation": {"source": "a calculated one from the Materials Project", "space_group": "P-62m", "cell": {"a": 12.627, "c": 4.014}, "sites": [["Nd", "2c", "1/3", "2/3", 0], ["Nd", "3g", 0.1843, 0, 0.5], ["Ru", "1a", 0, 0, 0], ["Ru", "3f", 0.5548, 0, 0], ["Ru", "3g", 0.7156, 0, 0.5], ["Ru", "6j", 0.1842, 0.8063, 0], ["Ru", "6k", 0.1248, 0.4906, 0.5], ["P", "3f", 0.3743, 0, 0], ["P", "3f", 0.8133, 0, 0], ["P", "6k", 0.1699, 0.6936, 0.5]]}}, "notes_on_the_results": {"notes": ["Through its 6 P, Nd1 shares faces with 2 Nd, edges with 12 Ru, and corners with 18 Ru. Through its 6 P, Nd2 shares faces with 2 Nd, edges with 2 Nd and 10 Ru, and corners with 4 Nd (Nd–P–Nd 134°) and 14 Ru. Through its 3 to 5 P, each Ru shares edges with 2 to 6 Nd and 0 to 10 Ru, and corners with 0 to 8 Nd and 8 to 14 Ru (Ru–P–Ru 106 to 149°).", "The relaxed crystal is itself among the listed phases, one from the Materials Project, and the Materials Project or the COD lists a sample in its space group.", "No lower state came from starting with parallel or opposed spins."]}, "run_times": {"relaxation_and_ground_state": ["The learned potential PET-OMat, first guess at the structure, which DFT may not use (36 atoms): 14 s on 4 vCPUs (Intel Xeon).", "Our DFT code, r²SCAN single point, 12 runs: from 38 s (36 atoms, 24 k-points, spin-polarised) to 10 min (72 atoms, 45 k-points, spin-polarised, light settings) on 4 vCPUs, summing to 33 min.", "Our DFT code, r²SCAN single point, 3 runs (72 atoms, spin-polarised, light settings): from 2.8 min to 7.2 min (both of those: 80 k-points) on 16 vCPUs, summing to 13 min.", "Our DFT code, r²SCAN relaxation (36 atoms, 90 k-points, 5 steps): 6 s on one H100 GPU.", "Our DFT code, r²SCAN single point with band energies (36 atoms, 160 k-points, bands at 66 k-points): 2.6 min on 4 vCPUs (AMD EPYC 9R45).", "Together these used 6.0 vCPU-hours and 6 s of an H100."]}}